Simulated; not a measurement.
{"formula": "Na3NpF8", "space_group": "I4/mmm", "property": "magnetic ground state among collinear orders", "method": {"name": "r²SCAN+U (U = 1 eV on Np)", "program": "dft", "known_error": "Our tests don't give its error for the magnetic order of a compound of Np or Pu, and it can choose the wrong order, or give one to a crystal that really has none."}, "notes": ["The moments are spins alone, and a site's is that within a sphere whose radius is about 0.4 of its atom's shortest bond.", "The values with spin–orbit coupling rest on a further run, with no atom moved and the spins started along c. All the others leave it out. A small change in an actinide's spin doesn't show that the coupling matters little.", "The moments on neptunium are the spins alone, without the orbital moment, which opposes the spin and is usually as large or larger. The real moments on neptunium, and their order, may be quite different, or they may vanish."], "caution": "Some of these results are doubtful; see the notes after them.", "values": {"magnetic_order": "ferromagnetic", "kind_of_order_is_decided_in_this_method": false, "net_moment_μB_per_formula_unit": 2.0, "magnetisation_T": 0.15, "site_moments_μB": {"Np": 1.79}, "with_spin_orbit": {"sizes_of_spin_moments_μB": {"Np": 1.68}, "net_spin_moment_μB_per_formula_unit": 1.89}, "without_it_on_the_same_k_points": {"sizes_of_spin_moments_μB": {"Np": 1.79}, "net_spin_moment_μB_per_formula_unit": 2.0}, "list_of_orders": [{"order": "spins opposed in all of the Np–Np pairs at 5.40 Å and half at 6.59 Å", "energy_meV_per_magnetic_atom": -0.3}, {"order": "spins opposed in none of the Np–Np pairs at 5.40 Å and all at 6.59 Å", "energy_meV_per_magnetic_atom": -0.1}, {"order": "parallel spins", "energy_meV_per_magnetic_atom": 0}, {"order": "spins opposed in half of the Np–Np pairs at 5.40 Å and half at 6.59 Å", "energy_meV_per_magnetic_atom": 0.0}]}, "structure": {"cell": {"a": 5.398, "c": 10.734}, "sites": [["Na", "2a", 0, 0, 0], ["Na", "4d", 0, 0.5, 0.25], ["Np", "2b", 0, 0, 0.5], ["F", "16m", 0.234, 0.234, 0.3831]], "relaxed_in": "r²SCAN+U (U = 1 eV on Np)", "starting_structure": "a calculated one, made by putting other elements into a structure from the Materials Project or the Crystallography Open Database and relaxing it with the learned potential PET-OMat"}, "ground_state": {"method": "r²SCAN+U", "program": "dft", "energy_above_hull_meV_per_atom": 0}, "notes_on_the_results": {"notes": ["By their coarse meshes of k-points, the list's energies can be several meV off.", "The lowest orders that were compared lie within 1 meV per magnetic atom of each other, so in this method the crystal would order only below about 10 K, if at all, unless other pairs of spins couple more strongly.", "The magnetic order is undecided, since the lowest states are too close to rank with confidence. One of them has opposed spins and no net moment, and the values are for another.", "No state is clearly lower than this one, of those found from five collinear starts. The list's distances and energies, per Np, are from rougher runs with fewer k-points, on the structure relaxed from parallel spins. With the full k-points, and relaxed only where that promised a gain, the best other state lies 0.1 meV per Np lower. That is so slight that parallel spins are shown by convention. The gap depends on the order: in r²SCAN+U and on the same k-points, another state, with opposed spins and no net moment, has a gap that is 0.09 eV wider. The list leaves out the state without moments, which lies at +2029.", "The electrons with a U may settle in several states, and this is the lowest that a search found in this cell."]}}